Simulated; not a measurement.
{"property": "core-level binding energies and their shifts (XPS)", "surface": "hydroxylated monoclinic ZrO₂(-111), with 4.5 bridging OH per nm²", "species": "pyridine (pyridine), adsorbed whole. Its N is bonded to 1 Zr of the surface.", "structure_from": "r²SCAN+rVV10 in our DFT code relaxed it, after a search with a learned potential. It's the lowest structure found in which the adsorbate stays whole, and its reactions, which may lead lower, weren't searched for. In that functional it lies at -1.19 eV from the clean slab and the free adsorbate.", "series": ["Core levels after adsorption of aromatic rings on hydroxylated monoclinic ZrO₂(-111), with 4.5 bridging OH per nm², changing the ring", "Core levels after adsorption of pyridine on hydroxylated crystalline oxides, changing the oxide", "Core levels after adsorption of pyridine on monoclinic ZrO₂(-111), changing how the surface is ended"], "slab": "The slab was cut from the bulk crystal, with 3 trilayers, of which the lowest is held. Water was split on it, at places that were sought with the learned potential PET-MAD and ranked in r²SCAN+rVV10. Its back has the same ending, which is held too. Here its cell has 17 H, 78 O, 36 Zr, 5 C and N in all, on 1.33 nm², which makes 0.75 of the added species per nm². Every OH bridges two Zr, whereas half of those on the like face of HfO₂ are terminal, so the two differ in their sites as well as their cation.", "definition": "A binding energy is the energy that takes one electron out of that atom's core shell, with the other electrons relaxed and the nuclei held, as in the main line of an X-ray photoelectron spectrum (XPS). It counts from the clean face's vacuum level, with the substrate's own lines held where they are on the clean face, as spectra are aligned in practice. A measured spectrum counts from the sample's Fermi level, and so lies several eV lower, so it's the distances between the lines here, the substrate's included, that compare with one. A shift is this line less the other, so that a positive one is a higher binding energy. Its initial-state part is the change in the depth of the shell's Kohn–Sham level without a hole, and its final-state part is the rest, which is negative where the hole is better screened. Satellites, multiplets and vibrations are left out.", "method": "Plane-wave PAW DFT in VASP 6.6.1, in r²SCAN, HSE06 and PBEsol, all on that one structure, with a cutoff of 450 eV, real-space projectors, Gaussian smearing of 0.05 eV, the Γ point, and the Coulomb kernel cut off across the vacuum. The PAW files are H, O, Zr_sv, C and N_GW. Each energy is the difference of two self-consistent total energies, with and without the hole (ΔSCF). The hole is spherical and has no spin, and the rest of the core is frozen. The runs have no spin. The electron leaves the slab. Our own classical correction turns the thin slab, with a hole in every cell, into a thick solid with one hole. It treats the hole as a charge in a layered dielectric (after Komsa and Pasquarello, Phys. Rev. Lett. 110, 095505, 2013), whose permittivity is the slab's own answer to a field in r²SCAN. With a hole the bands' fillings are held, with few or no empty bands, so VASP's warnings of too few bands and of their order are expected. The energy is minimised until a step gains under 3 meV, or for at most 16 steps (twice, if those still gain over 30), in PBEsol from the ground state's orbitals, and then in each other functional from the last one's. That aims at the state which grows out of the ground state, though where the hole pulls an empty level down, electrons can drift into it. Charges are Bader's, from critic2, and count the hole's own. They're only a rough guide to a shift, since a hole makes its atom's basin swell, and the border between two atoms of one element moves easily. So a species' gain of Bader electrons overstates what the hole draws from the slab, most of all where its atom is bonded to the surface. A bond here is a distance within about 0.4 Å of the sum of two covalent radii.", "scale": "The calculation gives only differences, so each functional is made to match one measured line of each element, which no shift depends on: N 1s at 405.52 eV in NH3 gas (as given by Jana and Herbert, 2023); C 1s at 290.84 eV in CH4 gas (as given by Wang and Chong, 2025); Zr 3d5/2 at 178.8 eV from the Fermi level in zirconium (as given by the X-Ray Data Booklet), with HSE06 made to match r²SCAN on ZrCl4 gas instead; O 1s at 539.9 eV in H2O gas (as given by Ozaki et al., 2016). ", "known_errors": "Our lab check was on OH, water and small molecules on oxides, half of them on TiO₂. r²SCAN missed 14 measured shifts between two lines of one element in one sample by 0.30 eV on average, or 11% of their mean size (HSE06 by 0.31 eV and PBEsol by 0.29 eV), and by 1.1 at most, and had the right sign in 14 of the 14 of 0.2 eV or more. It missed 4 distances between lines of unlike elements by 0.34 eV on average, or 0.16% (HSE06 by 0.26 eV and PBEsol by 0.53 eV), and by 0.5 at most. That met our own marks. It had no case like this one, with such a species on this sort of substrate, so these values' errors may be larger. A transition metal's own line in a compound is less sure: r²SCAN missed 6 measured shifts of Ti, Cr, Fe and Co between gases by 0.45 eV on average, or 18% (HSE06 by 0.30 eV). The scale of Zr is set in a metallic crystal, and carries over to other materials less well. On such scales r²SCAN's binding energies of gases were off from measurements by -0.1 to +0.1 eV for Sn, -1.2 to -0.3 eV for Ti, -1.1 to -0.3 eV for Cr, +0.3 to +0.4 eV for Fe and +0.2 to +0.9 eV for Co (at most 0.3%), and no other element was tested. A distance between such a line and another element's has that error too, and shifts between like compounds should be surer. On the molecules by which we chose the PAW files, r²SCAN's shifts differed on average from those of all-electron PySCF, whose whole core relaxes, by 0.04 eV for N (1%; 8 molecules; 0.02 eV in the final-state part alone), 0.05 eV for C (1%; 10 molecules; 0.03 eV in the final-state part alone), 0.05 eV for Zr (2%; 4 molecules; 0.05 eV in the final-state part alone) and 0.03 eV for O (2%; 8 molecules; 0.05 eV in the final-state part alone). In tests on a few insulators and semiconductors, a line moved by 0.03 eV on average and 0.16 at most with the holes twice as far apart, at the same coverage (21 holes, in PBEsol); by 0.03 eV on average and 0.10 at most with a thicker slab (9 holes, in PBEsol); by 0.01 eV on average and 0.08 at most with a finer k-mesh (15 holes, in PBEsol); by 0.03 eV on average and 0.13 at most with a cutoff of 600 eV and exact projectors (9 holes, in r²SCAN). Between our thin slabs of one compound, the distance of the substrate's own lines from each other varies by up to about 0.4 eV (0.7 in SrTiO₃). No shift of a surface species from a free molecule was checked against measurements, and such a one also has the error of the face's vacuum level. The lines are for this coverage, and include the field of the species in the other cells. In three PBEsol tests outside metals, a quarter of the coverage moved a line by 0.14 to 0.37 eV, or 14 to 27% of the species' change to the vacuum level. A line also depends on its structure: bonds 0.02 Å shorter moved one molecule's Hf 4f by 0.22 eV.", "substrate": {"about": "Its own lines are of a hole on one atom near the clean slab's middle, which is only 5 Å under its outermost atoms, moved by their initial-state shifts to the mean of that element's atoms there.", "binding_energy_eV": {"Zr 3d5/2": {"r²SCAN": 186.1, "HSE06": 186.12, "PBEsol": 185.78}, "O 1s": {"r²SCAN": 534.66, "HSE06": 534.63, "PBEsol": 534.83}}, "standard_deviation_of_those_atoms'_levels_in_r²SCAN_eV": {"Zr": 0.05, "O": 0.22}, "electronic_permittivity_in_the_slab's_middle_in_r²SCAN": 4.9, "change_of_the_vacuum_level_from_the_clean_face's_in_r²SCAN_eV": -0.75}, "lines": [{"line": "N 1s", "atom": "N1", "which_is": "N in pyridine, bonded to 2 C, and to Zr of the surface", "atoms_like_it_with_itself": 1, "bond_lengths_ang": {"C": [1.34, 1.34], "surface Zr": [2.51]}, "height_over_the_clean_face's_outermost_heavy_atom_ang": 0.9, "binding_energy_eV": {"r²SCAN": 404.51, "HSE06": 404.58, "PBEsol": 404.57}, "shifts": [{"from": "free pyridine's N bonded to 2 C", "eV": {"r²SCAN": -0.08, "HSE06": -0.04, "PBEsol": -0.12}, "initial-state_part_in_r²SCAN_eV": 1.32, "final-state_part_in_r²SCAN_eV": -1.4}], "in_r²SCAN": {"bader_charge_without_and_with_the_hole_e": [-1.35, -1.2], "species'_gain_of_bader_electrons_with_the_hole": 0.13, "correction_for_the_hole's_images_already_included_eV": 2.79}}, {"line": "C 1s", "atom": "C2", "which_is": "C in pyridine, bonded to H, N and C", "atoms_like_it_with_itself": 2, "bond_lengths_ang": {"H": [1.08], "N": [1.34], "C": [1.39]}, "height_over_the_clean_face's_outermost_heavy_atom_ang": 1.6, "binding_energy_eV": {"r²SCAN": 290.72, "HSE06": 290.82, "PBEsol": 290.71}, "shifts": [{"from": "free pyridine's C bonded to H, N and C", "eV": {"r²SCAN": -0.62, "HSE06": -0.58, "PBEsol": -0.69}, "initial-state_part_in_r²SCAN_eV": 0.62, "final-state_part_in_r²SCAN_eV": -1.24}], "in_r²SCAN": {"bader_charge_without_and_with_the_hole_e": [0.5, -0.72], "species'_gain_of_bader_electrons_with_the_hole": 0.13, "range_of_the_like_atoms'_initial-state_shifts_from_this_one_eV": [0.0, 0.17], "correction_for_the_hole's_images_already_included_eV": 2.82}}, {"line": "C 1s", "atom": "C3", "which_is": "C in pyridine, bonded to H and 2 C", "atoms_like_it_with_itself": 3, "bond_lengths_ang": {"H": [1.08], "C": [1.38, 1.39]}, "height_over_the_clean_face's_outermost_heavy_atom_ang": 3.0, "binding_energy_eV": {"r²SCAN": 290.36, "HSE06": 290.42, "PBEsol": 290.4}, "shifts": [{"from": "free pyridine's C bonded to H and 2 C (the one at 290.70 eV in r²SCAN, 1.39 and 1.39 Å from its heavy neighbours)", "eV": {"r²SCAN": -0.34, "HSE06": -0.32, "PBEsol": -0.41}, "initial-state_part_in_r²SCAN_eV": 0.73, "final-state_part_in_r²SCAN_eV": -1.07}], "in_r²SCAN": {"bader_charge_without_and_with_the_hole_e": [0.06, -1.24], "species'_gain_of_bader_electrons_with_the_hole": 0.11, "range_of_the_like_atoms'_initial-state_shifts_from_this_one_eV": [-0.05, 0.31], "correction_for_the_hole's_images_already_included_eV": 2.9}}, {"line": "Zr 3d5/2", "atom": "Zr4", "which_is": "surface Zr bonded to 6 O, and to N of the species", "atoms_like_it_with_itself": 1, "bond_lengths_ang": {"O": [2.05, 2.06, 2.09, 2.11, 2.23, 2.34], "species N": [2.51]}, "height_over_the_clean_face's_outermost_heavy_atom_ang": -1.5, "binding_energy_eV": {"r²SCAN": 185.89, "HSE06": 185.9, "PBEsol": 185.59}, "shifts": [{"from": "the substrate's own line", "eV": {"r²SCAN": -0.21, "HSE06": -0.22, "PBEsol": -0.2}, "initial-state_part_in_r²SCAN_eV": -0.29, "final-state_part_in_r²SCAN_eV": 0.08}], "in_r²SCAN": {"bader_charge_without_and_with_the_hole_e": [2.65, 2.7], "correction_for_the_hole's_images_already_included_eV": 2.31}}], "agreement_of_the_functionals": {"shifts_whose_sign_they_agree_on": 3, "shifts_whose_sign_they_disagree_on": 0, "other_shifts_within_0.1_eV_of_zero_in_one_or_more": 1, "their_mean_span": "0.07 eV, or 24% of the shifts' mean size"}, "clean_face's_top_atoms'_binding_energies_in_r²SCAN_eV": ["Zr bonded to 7 O, 1.2 Å deep: 186.55", "Zr bonded to 6 O, 1.7 Å deep: 185.88", "Zr bonded to 7 O, 2.0 Å deep: 186.24"], "structure": {"about": "In Å, with z along the outward normal. The atoms with lines are numbered, and the rest of the species and the slab's nearest atoms follow.", "cell_ang": [[11.97, 0.0, 0.0], [-4.981, 11.115, 0.0], [0.0, 0.0, 25.0]], "atoms": ["N1 0.00 0.00 0.00", "C2 -0.45 1.07 0.68", "C3 0.92 -0.85 2.04", "Zr4 -0.38 -0.20 -2.47", "C 0.45 0.25 2.74", "C 0.66 -0.94 0.69", "C -0.25 1.22 2.04", "H 0.63 0.35 3.80", "H 1.47 -1.64 2.54", "H 1.01 -1.78 0.10", "H -0.98 1.81 0.10", "H -0.64 2.10 2.54", "O -0.44 -0.60 -4.48", "O -0.80 1.80 -2.21", "O 1.61 0.41 -2.73", "O -1.66 -1.75 -1.85", "O -2.00 3.39 -0.93", "O 0.88 -2.01 -2.12", "O -2.54 0.28 -3.23", "H 1.61 -3.98 -0.72", "H -2.47 4.14 -0.54", "H 3.17 0.41 -0.55", "O 1.07 -4.63 -1.19", "O 1.72 2.80 -1.20", "O 3.64 -0.35 -0.93", "Zr 0.00 3.80 -2.21", "Zr 2.78 -1.39 -2.66", "Zr -2.87 2.33 -2.65", "Zr -0.68 -3.65 -2.19", "Zr -2.18 0.38 -5.34", "Zr -3.45 -1.70 -2.93"]}, "run_times": ["the ground state of a slab in VASP, in PBEsol and then r²SCAN and then HSE06, with its answer to a field (137 atoms): 4,670 s on 16 vCPUs (AMD EPYC).", "a core hole of a slab in VASP, in PBEsol and then r²SCAN and then HSE06, 4 runs (137 atoms): 2,106 to 3,538 s each on 16 vCPUs (AMD EPYC, Intel Xeon)."]}